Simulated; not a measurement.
{"formula": "BaMnO3", "space_group": "P6_3/mmc", "property": "band gap and magnetic moments under pressure", "method": {"name": "r²SCAN+U (U = 1.7 eV on Mn), from cells of slightly less and more volume with the shape and atoms relaxed, at 0 K", "program": "dft", "known_error": "In our tests of r²SCAN on nine mostly stiff crystals without moments, the gap's dE/d ln V was on average 1.0 eV from the measured one and its dE/dP 7 meV per GPa, though a soft crystal's error per GPa can be many times that, and those tests say nothing of a magnet's slopes."}, "notes": ["The remaining notes are on the crystal's structure and ground state.", "In our tests on oxides, the gap in r²SCAN with a U missed measured ones by 0.5 eV on average, and was about as often too wide as too narrow.", "r²SCAN+U can choose the wrong magnetic order, or give one to a crystal that really has none."], "values": {"gap_slope_with_pressure_meV_per_GPa": 14.6, "gap_slope_with_log_volume_eV": -1.34, "least_direct_gap_slope_with_log_volume_eV": -1.34, "log_moment_slope_with_log_volume": 0.3, "hydrostatic_bulk_modulus_GPa": 91.8}, "structure": {"cell": {"a": 5.715, "c": 4.842}, "sites": [["Ba", "2c", "1/3", "2/3", 0.25], ["Mn", "2a", 0, 0, 0], ["O", "6h", 0.8517, 0.7034, 0.25]], "relaxed_in": "r²SCAN+U (U = 1.7 eV on Mn)", "starting_structure": "a measured one from the Crystallography Open Database"}, "ground_state": {"method": "r²SCAN+U", "program": "dft", "energy_above_hull_meV_per_atom": 0, "band_gap_eV": 2.75, "magnetic_order": "antiferromagnetic"}, "notes_on_the_results": {"notes": ["With 2% less and more volume (steps of 0.02 in ln V), and the shape and atoms relaxed, in the same magnetic order, the pressure changes by +1.92 and −1.75 GPa, which is a bulk modulus of 91.8 GPa. Each 1% of volume changes a by 0.37% and c by 0.26%.", "The r²SCAN+U gap changes by +26 meV when squeezed and by −27 meV when stretched, so dE/d ln V is −1.34 eV and dE/dP is 14.6 meV per GPa.", "The gap stays direct, so the least direct gap has nearly the same slope.", "The integral of the spin density's size, which is 0.65 μB per atom, changes by −0.59% when squeezed and by +0.60% when stretched, so d ln m/d ln V is 0.30."]}, "run_times": {"this_property": ["r²SCAN+U relaxation in a fixed cell, 6 runs (20 atoms, 144 k-points, spin-polarised): from 11 s (1 step) to 30 s (4 steps) on 16 vCPUs (AMD EPYC), summing to 1.8 min.", "r²SCAN+U single point with band energies, 3 runs (20 atoms, 144 k-points, bands at 72 k-points, spin-polarised): 24 to 26 s each on 16 vCPUs (AMD EPYC), summing to 75 s.", "Together these used 49 vCPU-minutes."]}}